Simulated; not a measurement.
{"formula": "BaTeSe3", "space_group": "Pnma", "property": "relaxed structure and formation energy", "method": {"name": "r²SCAN+rVV10", "program": "dft"}, "notes": ["A learned potential took the relaxation's first steps, and DFT finished it. No distortion of lower symmetry was looked for, except any that an order of spins or orbitals brings, so the crystal may be unstable against one.", "The values with spin–orbit coupling rest on a further run, with no atom moved. All the others leave it out.", "The hull is built from a list of measured and predicted phases of these elements, in the same method. Most of those were relaxed by a learned potential and then loosely by DFT, which in a few left the potential's cell as it was.", "A label such as Se1 counts that element's sites, in the structure's order.", "The formation energy is relative to bcc Ba, trigonal Te and trigonal Se.", "Our list of phases has no other structure of this formula, so none was compared.", "The gap in r²SCAN+rVV10 is typically 20 to 30% too narrow, by our tests."], "values": {"formation_energy_eV_per_atom": -1.033, "energy_above_hull_meV_per_atom": 0, "cohesive_energy_eV_per_atom": 3.6, "band_gap_eV": 1.46, "gap_is_direct": false, "least_direct_gap_eV": 1.53, "density_g_per_cm3": 5.33, "volume_Å3_per_atom": 31.24, "magnetic_order": "none", "formation_energy_with_spin_orbit_eV_per_atom": -1.028, "band_gap_with_spin_orbit_eV": 1.4, "least_direct_gap_with_spin_orbit_eV": 1.48, "dimensions_of_bonding": 3, "is_polar": false, "nearest_neighbours_Å": {"Te–Se": 2.53, "Ba–Se": 3.37}, "neighbours": {"Ba": "9 Se at 3.37 to 3.74 Å", "Te": "3 Se (1 at 2.53 and 2 at 2.54 Å) [TeSe₃ trigonal pyramid]", "Se1": "1 Te at 2.53 Å and 3 Ba (1 at 3.37 and 2 at 3.74 Å)", "Se2": "1 Te at 2.54 Å and 3 Ba (1 at 3.40, 1 at 3.49 and 1 at 3.52 Å)"}, "shortest_distances_of_other_pairs_Å": {"Ba–Te": 4.17}, "lowest_mixture_of_other_formulas": [{"formula": "BaSe3", "space_group": "P-42_1m", "share_of_atoms": 0.8, "formation_energy_eV_per_atom": -1.266, "structure_is_from": "the Materials Project"}, {"formula": "Te", "share_of_atoms": 0.2}], "energy_above_that_mixture_meV_per_atom": -20}, "structure": {"cell": {"a": 7.561, "b": 7.218, "c": 11.449}, "sites": [["Ba", "4c", 0.2459, 0.25, 0.0868], ["Te", "4c", 0.4714, 0.25, 0.7547], ["Se", "4c", 0.1372, 0.25, 0.5533], ["Se", "8d", 0.1304, 0.5168, 0.8441]], "relaxed_in": "r²SCAN+rVV10", "before_relaxation": {"source": "a calculated one from the Alexandria database", "space_group": "Pnma", "cell": {"a": 7.571, "b": 7.303, "c": 11.675}, "sites": [["Ba", "4c", 0.2447, 0.25, 0.0862], ["Te", "4c", 0.4682, 0.25, 0.7536], ["Se", "4c", 0.1388, 0.25, 0.556], ["Se", "8d", 0.1348, 0.5158, 0.8437]]}}, "notes_on_the_results": {"notes": ["Through its 9 Se, Ba shares edges with 6 Ba and 3 Te, and corners with 6 Ba and 3 Te. Through its 3 Se, Te shares edges with 3 Ba, and corners with 3 Ba.", "The relaxed crystal is itself among the listed phases, one built by analogy with a form of BaTeS₃.", "No moments survive from a start with parallel spins.", "The band gap is indirect, from a point near k = (0.41, 0.33, 0) to Γ. The least direct gap lies at Γ. Here k is in the reciprocal axes of the conventional cell."], "on_the_method": {"known_error": "On compounds with a large volume per atom in our tests, it missed measured formation enthalpies by 0.06 eV per atom and volumes by 1.7% on average. Its competing phases and elements may have used any of our builds. Put on one zero, their energies agreed within 0.13 meV per atom in nine of ten, but about one magnetic run in fifty ended in another state."}}, "run_times": {"relaxation_and_ground_state": ["The learned potential PET-MAD, first guess at the structure, which DFT may not use (20 atoms): 16 s on 4 vCPUs (AMD EPYC).", "r²SCAN+rVV10 single point, 2 runs (20 atoms, 18 k-points): 17 s and 32 s (spin-polarised) on 4 vCPUs (AMD EPYC).", "r²SCAN+rVV10 single point (20 atoms, 72 k-points): 15 s on 16 vCPUs (AMD EPYC).", "r²SCAN+rVV10 relaxation (20 atoms, 18 k-points, 6 steps): 17 s on 16 vCPUs (AMD EPYC).", "r²SCAN+rVV10 single point with band energies, 3 runs (20 atoms, 18 k-points): from 15 s (bands at 26 k-points) to 21 s (bands at 54 k-points) on 16 vCPUs (AMD EPYC), summing to 51 s.", "r²SCAN+rVV10+SOC single point with band energies (20 atoms, 18 k-points, bands at 13 k-points): 25 s on 16 vCPUs (AMD EPYC).", "Together these used 33 vCPU-minutes."]}}